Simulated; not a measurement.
{"formula": "Sc8MnAl2", "space_group": "Immm", "property": "magnetic ground state among collinear orders", "method": {"name": "r²SCAN", "program": "dft", "known_error": "On metals of V to Ni other than oxides and halides in our tests, it told rightly whether a magnet has a net moment or is an antiferromagnet in 82 of 96, made strong magnets' net moments 14% too large on average, and gave moments to 13 of 22 that have no magnetic order. Its competing phases and elements may have used any of our builds. Put on one zero, their energies agreed within 0.13 meV per atom in nine of ten, but about one magnetic run in fifty ended in another state."}, "notes": ["The moments are spins alone, and a site's is that within a sphere whose radius is about 0.4 of its atom's shortest bond.", "A label such as Sc1 counts that element's sites, in the structure's order.", "The polarisation is averaged over about 0.1 eV.", "Moments that are too large can reverse the polarisation's sign, as they do in iron.", "In our tests r²SCAN made most magnetic metals' net moments too large, a few by over half. A weak moment can be several times too large, and even a large one may not be real."], "caution": "Some of these results are doubtful; see the notes after them.", "structure": {"cell": {"a": 4.979, "b": 6.625, "c": 14.513}, "sites": [["Sc", "4g", 0, 0.2613, 0], ["Sc", "4i", 0, 0, 0.1845], ["Sc", "8l", 0, 0.2287, 0.3691], ["Mn", "2b", 0, 0.5, 0.5], ["Al", "4j", 0.5, 0, 0.313]], "relaxed_in": "r²SCAN", "starting_structure": "a calculated one from the Alexandria database"}, "values": {"magnetic_order": "ferrimagnetic", "kind_of_order_is_decided_in_this_method": false, "net_moment_μB_per_formula_unit": 1.97, "magnetisation_T": 0.096, "site_moments_μB": {"Sc1": 0.44, "Sc2": 0.52, "Sc3": 0.31, "Mn": -3.15, "Al": -0.07}, "spin_polarisation_at_fermi_level_percent": 48, "list_of_orders": [{"order": "parallel spins on Mn with Sc2 opposed", "energy_meV_per_magnetic_atom": 0}, {"order": "spins opposed in all of the Mn–Mn pairs at 4.98 Å, none at 6.62 Å and half at 8.36 Å", "energy_meV_per_magnetic_atom": 9.9}, {"order": "spins opposed in half of the Mn–Mn pairs at 4.98 Å, none at 6.62 Å and 3/4 at 8.36 Å", "energy_meV_per_magnetic_atom": 80}, {"order": "spins opposed in none of the Mn–Mn pairs at 4.98 Å, none at 6.62 Å and all at 8.36 Å", "energy_meV_per_magnetic_atom": 95}]}, "ground_state": {"method": "r²SCAN", "program": "dft", "energy_above_hull_meV_per_atom": 79}, "notes_on_the_results": {"notes": ["By their coarse meshes of k-points, the list's energies can be several meV off.", "The magnetic order is undecided, since the lowest states are too close to rank with confidence. One of them has opposed spins and no net moment, and the values are for another.", "No state is clearly lower than this one, of those found from seven collinear starts. The list's distances and energies, per Mn, are from rougher runs with fewer k-points, on the structure relaxed from parallel spins. With the two compared states relaxed and with the full k-points, the best other state lies 0.1 meV per Mn lower. That is so slight that the state that parallel spins led to is shown by convention. The list leaves out further states, from +124 up."]}}